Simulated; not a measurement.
{"formula": "FeGa3", "space_group": "P4_2/mnm", "property": "an insulator's quasiparticle gap, as photoemission measures it", "method": {"name": "G₀W₀, starting from the crystal as relaxed in r²SCAN", "program": "dft", "settings": {"start": "HSE06"}, "as_run": ["G₀W₀ from HSE06, by the DFT code, on the structure that r²SCAN relaxed in the DFT code, with the screening's full dependence on frequency and without spin–orbit coupling or phonons."], "by_quantity": ["band gap, least direct gap: G₀W₀ from HSE06"], "in_general": "One step of many-body perturbation theory corrects a starting functional's band edges for screened exchange and correlation. Excitons, phonons and spin–orbit coupling, which usually lower absorption edges, are left out. Started from r²SCAN it averaged 0.1 eV above 24 simple solids' measured gaps, and started from HSE06 0.3, scattering by 0.2. Those tests extrapolated the basis, where this calculation takes the DFT code's correction for it, and their errors needn't hold where compact d or f levels form a band edge. The DFT code calculates the quasiparticle levels. Our own scripts extrapolate them in k-points, apply the DFT code's correction for the incomplete basis, interpolate the corrections onto the crystal's denser bands, and for heavy atoms may estimate spin–orbit coupling from its effect in r²SCAN."}, "notes": ["G₀W₀ from HSE06, by the DFT code, on the structure that r²SCAN relaxed in the DFT code, with the screening's full dependence on frequency and without spin–orbit coupling or phonons."], "caution": "Some of these results are doubtful; see the notes after them.", "structure": {"cell": {"a": 6.185, "c": 6.495}, "sites": [["Fe", "4f", 0.157, 0.157, 0], ["Ga", "4c", 0, 0.5, 0], ["Ga", "8j", 0.3447, 0.3447, 0.2637]], "relaxed_in": "r²SCAN", "starting_structure": "a measured one from the Crystallography Open Database"}, "values": {"band_gap_by_G₀W₀_from_HSE06_in_eV": 0.78, "least_direct_gap_by_G₀W₀_from_HSE06_in_eV": 1.07, "excess_of_the_least_direct_gap_over_the_band_gap_by_G₀W₀_from_HSE06_in_eV": 0.29}, "notes_on_the_results": {"notes": ["Band gap by G₀W₀: 0.78 eV, indirect, from A to a point near k = (0, 0, 0.45). The least direct gap is 1.07 eV, at a point near k = (0, 0, 0.39). Here k is in the reciprocal axes of the conventional cell.", "In HSE06, G₀W₀'s two edge states lie 0.98 eV apart. With bare exact exchange in place of HSE06's exchange and correlation they would lie 5.2 eV apart, so screening takes back 4.4 eV. The quasiparticles' weights Z are 0.74 at the top and 0.75 at the bottom.", "Convergence: 54 k-points, with the screening and the empty bands cut off at 100 eV, give an unconverged 0.72 eV between the final edge states. Extrapolating the mesh, from 32 and 54 points, changes that by −0.01 eV. The DFT code's own correction for the incomplete basis, taken from two further runs on that finer mesh, one without it and one with it and with the program's own choice of bands and screening cutoff, changes those states' separation by +0.07 eV. An edge lies between the mesh's points, where the correction is interpolated. The numerical error is about ±0.28 eV, mostly from the basis. That error's share from the basis isn't measured for this crystal, but is taken as 40% of the correction, and at least 0.25 eV.", "The compact d levels of Fe converge very slowly with the basis in GW, so where they form a band edge, the gap rests on the DFT code's correction for that basis, and may be off by a few tenths of an eV. If the gap lies between d levels of Fe, it is among the least sure in GW, and two starts can differ by over 0.5 eV. Spin–orbit coupling changes r²SCAN's gap by under 0.02 eV."], "on_the_method": {"caveats": ["The compact d levels of Fe converge very slowly with the basis in GW, so where they form a band edge, the gap rests on the DFT code's correction for that basis, and may be off by a few tenths of an eV.", "An edge lies between the mesh's points, where the correction is interpolated. The numerical error is about ±0.28 eV, mostly from the basis. That error's share from the basis isn't measured for this crystal, but is taken as 40% of the correction, and at least 0.25 eV."], "uncertainty_of_the_calculation": {"band gap": "0.28 eV"}}}, "run_times": {"this_calculation": ["G₀W₀@HSE06 quasiparticle energies with their ground state (16 atoms, 32 k-points, 674 bands, 100 eV screening cutoff): 21 min on 16 vCPUs (AMD EPYC).", "G₀W₀@HSE06 quasiparticle energies with their ground state (16 atoms, 54 k-points, 674 bands, 100 eV screening cutoff): 14 min on 60 vCPUs (AMD EPYC).", "G₀W₀@HSE06 quasiparticle energies without the basis correction, with their ground state (16 atoms, 54 k-points, 674 bands, 100 eV screening cutoff): 3.2 min on 16 vCPUs (Intel Xeon).", "G₀W₀@HSE06 quasiparticle energies with the basis correction, with their ground state (16 atoms, 54 k-points, 470 bands, 100 eV screening cutoff): 2.5 min on 16 vCPUs (Intel Xeon).", "r²SCAN single point with band energies, 2 runs (16 atoms, 5×5×5 k-mesh): 21 s (bands at 4 k-points) and 24 s (bands at 13 k-points) on 4 vCPUs (Intel Xeon).", "r²SCAN+SOC single point with band energies (16 atoms, 54 k-points, with a search for the band edges over many further k-points): 4.4 min on 16 vCPUs (AMD EPYC).", "Together these used 23 vCPU-hours."]}}